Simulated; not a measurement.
{"series": "Core levels of the products of the adsorption of AlMeCl2 on the metals, nitrides and oxides that meet in selective deposition", "what_changes": "the surface", "about": "These values are gathered from the members' own records, and the series may have further members that aren't given here. A pair of members is compared in the methods that have both. The methods disagree on it if two put it in opposite orders, each by more than any stated margin, and it's otherwise too close to tell if one is within that margin. Signs are counted likewise. A percentage is null where the mean size is within the margin. Agreement between methods doesn't show that they're right.", "quantities": [{"quantity": "Al 2p3/2 binding energy from the Fermi level, in eV", "methods_and_checks": ["Plane-wave PAW DFT in VASP 6.6.1, as the difference of total energies with and without a core hole, corrected on a surface for the hole's periodic images. Each functional takes the same structure, which r²SCAN+rVV10 in our DFT code relaxed, mostly from a learned potential's proposal. Each element's binding energies are tied to one measured line, so the functionals' agreement on their size shows little, and it's their changes between members that test them. The runs have a frozen core, and on our test molecules r²SCAN's 2p shifts of Al, Si, P and S were on average 6 to 7% larger than all-electron PySCF's, by up to 0.6 eV, and some metals' were off by as large a share or more. A small shift whose initial- and final-state parts nearly cancel can be off by a larger one. A member with unlike atoms of an element gives the sort that its note names. Unless the quantity names an element, that atom can be of another element from one member to the next, as the one that binds comes first. Outside metals each face has its own zero, its vacuum level, so a change of binding energy between faces includes that of their potentials, and spectra wouldn't show it as it stands. Members can differ in their site and coverage, and their own records have the known errors."], "members": [{"member": "bare Co(0001)", "note": "2p3/2 of Al in CH3Al, bonded to C, and to 3 Co of the surface; its sort is unchecked against measurements", "r²SCAN": 72.5, "RPBE": 72.5, "PBEsol": 72.53}, {"member": "bare Ru(0001)", "note": "2p3/2 of Al in CH3AlCl, bonded to C and Cl, and to 3 Ru of the surface; its sort is unchecked against measurements", "r²SCAN": 72.42, "RPBE": 72.48, "PBEsol": 72.47}, {"member": "bare Mo(110)", "note": "2p3/2 of Al in CH3Al, bonded to C, and to 4 Mo of the surface; its sort is unchecked against measurements", "r²SCAN": 71.93, "RPBE": 72.04, "PBEsol": 72.09}], "agreement": {"margin": 0.1, "all methods": {"on_each_member's_sign": {"agree": 3, "disagree": 0}, "on_each_pair's_order": {"agree": 2, "disagree": 0, "too_close_to_tell": 1}}, "RPBE against r²SCAN": {"on_each_member's_sign": {"agree": 3, "disagree": 0}, "on_each_pair's_order": {"agree": 2, "disagree": 0, "too_close_to_tell": 1}, "mean_difference": 0.0567, "mean_absolute_difference_as_percent_of_the_mean_size": 0.1, "mean_absolute_difference_in_changes_between_members_as_percent_of_their_mean_size": 19.3}, "PBEsol against r²SCAN": {"on_each_member's_sign": {"agree": 3, "disagree": 0}, "on_each_pair's_order": {"agree": 2, "disagree": 0, "too_close_to_tell": 1}, "mean_difference": 0.08, "mean_absolute_difference_as_percent_of_the_mean_size": 0.1, "mean_absolute_difference_in_changes_between_members_as_percent_of_their_mean_size": 22.8}}}, {"quantity": "shift from free AlMeCl2's Al bonded to C and 2 Cl, in eV", "methods_and_checks": ["Plane-wave PAW DFT in VASP 6.6.1, as the difference of total energies with and without a core hole, corrected on a surface for the hole's periodic images. Each functional takes the same structure, which r²SCAN+rVV10 in our DFT code relaxed, mostly from a learned potential's proposal. Each element's binding energies are tied to one measured line, so the functionals' agreement on their size shows little, and it's their changes between members that test them. The runs have a frozen core, and on our test molecules r²SCAN's 2p shifts of Al, Si, P and S were on average 6 to 7% larger than all-electron PySCF's, by up to 0.6 eV, and some metals' were off by as large a share or more. A small shift whose initial- and final-state parts nearly cancel can be off by a larger one. A member with unlike atoms of an element gives the sort that its note names. Unless the quantity names an element, that atom can be of another element from one member to the next, as the one that binds comes first. Outside metals each face has its own zero, its vacuum level, so a change of binding energy between faces includes that of their potentials, and spectra wouldn't show it as it stands. Members can differ in their site and coverage, and their own records have the known errors."], "members": [{"member": "bare Co(0001)", "note": "2p3/2 of Al in CH3Al, bonded to C, and to 3 Co of the surface; counted from free AlMeCl2's Al bonded to C and 2 Cl; its sort is unchecked against measurements", "r²SCAN": -4.03, "RPBE": -4.08, "PBEsol": -3.75}, {"member": "bare Ru(0001)", "note": "2p3/2 of Al in CH3AlCl, bonded to C and Cl, and to 3 Ru of the surface; counted from free AlMeCl2's Al bonded to C and 2 Cl; its sort is unchecked against measurements", "r²SCAN": -4.07, "RPBE": -4.01, "PBEsol": -3.74}, {"member": "bare Mo(110)", "note": "2p3/2 of Al in CH3Al, bonded to C, and to 4 Mo of the surface; counted from free AlMeCl2's Al bonded to C and 2 Cl; its sort is unchecked against measurements", "r²SCAN": -4.98, "RPBE": -4.88, "PBEsol": -4.56}], "agreement": {"margin": 0.1, "all methods": {"on_each_member's_sign": {"agree": 3, "disagree": 0}, "on_each_pair's_order": {"agree": 2, "disagree": 0, "too_close_to_tell": 1}}, "RPBE against r²SCAN": {"on_each_member's_sign": {"agree": 3, "disagree": 0}, "on_each_pair's_order": {"agree": 2, "disagree": 0, "too_close_to_tell": 1}, "mean_difference": 0.0367, "mean_absolute_difference_as_percent_of_the_mean_size": 1.6, "mean_absolute_difference_in_changes_between_members_as_percent_of_their_mean_size": 15.8}, "PBEsol against r²SCAN": {"on_each_member's_sign": {"agree": 3, "disagree": 0}, "on_each_pair's_order": {"agree": 2, "disagree": 0, "too_close_to_tell": 1}, "mean_difference": 0.343, "mean_absolute_difference_as_percent_of_the_mean_size": 7.9, "mean_absolute_difference_in_changes_between_members_as_percent_of_their_mean_size": 14.7}}}, {"quantity": "Cl 2p3/2 binding energy from the Fermi level, in eV", "methods_and_checks": ["Plane-wave PAW DFT in VASP 6.6.1, as the difference of total energies with and without a core hole, corrected on a surface for the hole's periodic images. Each functional takes the same structure, which r²SCAN+rVV10 in our DFT code relaxed, mostly from a learned potential's proposal. Each element's binding energies are tied to one measured line, so the functionals' agreement on their size shows little, and it's their changes between members that test them. The runs have a frozen core, and on our test molecules r²SCAN's 2p shifts of Al, Si, P and S were on average 6 to 7% larger than all-electron PySCF's, by up to 0.6 eV, and some metals' were off by as large a share or more. A small shift whose initial- and final-state parts nearly cancel can be off by a larger one. A member with unlike atoms of an element gives the sort that its note names. Unless the quantity names an element, that atom can be of another element from one member to the next, as the one that binds comes first. Outside metals each face has its own zero, its vacuum level, so a change of binding energy between faces includes that of their potentials, and spectra wouldn't show it as it stands. Members can differ in their site and coverage, and their own records have the known errors."], "members": [{"member": "bare Co(0001)", "note": "2p3/2 of Cl, bonded to 3 Co of the surface; its sort is unchecked against measurements", "r²SCAN": 198.71, "RPBE": 198.76, "PBEsol": 198.77}, {"member": "bare Ru(0001)", "note": "2p3/2 of Cl, bonded to 3 Ru of the surface; its sort is unchecked against measurements", "r²SCAN": 198.83, "RPBE": 198.9, "PBEsol": 198.95}, {"member": "bare Mo(110)", "note": "2p3/2 of Cl, bonded to 3 Mo of the surface; its sort is unchecked against measurements", "r²SCAN": 199.46, "RPBE": 199.5, "PBEsol": 199.54}], "agreement": {"margin": 0.1, "all methods": {"on_each_member's_sign": {"agree": 3, "disagree": 0}, "on_each_pair's_order": {"agree": 3, "disagree": 0}}, "RPBE against r²SCAN": {"on_each_member's_sign": {"agree": 3, "disagree": 0}, "on_each_pair's_order": {"agree": 3, "disagree": 0}, "mean_difference": 0.0533, "mean_absolute_difference_as_percent_of_the_mean_size": 0.0, "mean_absolute_difference_in_changes_between_members_as_percent_of_their_mean_size": 4.0}, "PBEsol against r²SCAN": {"on_each_member's_sign": {"agree": 3, "disagree": 0}, "on_each_pair's_order": {"agree": 3, "disagree": 0}, "mean_difference": 0.0867, "mean_absolute_difference_as_percent_of_the_mean_size": 0.0, "mean_absolute_difference_in_changes_between_members_as_percent_of_their_mean_size": 8.0}}}, {"quantity": "shift from free AlMeCl2's Cl bonded to Al, in eV", "methods_and_checks": ["Plane-wave PAW DFT in VASP 6.6.1, as the difference of total energies with and without a core hole, corrected on a surface for the hole's periodic images. Each functional takes the same structure, which r²SCAN+rVV10 in our DFT code relaxed, mostly from a learned potential's proposal. Each element's binding energies are tied to one measured line, so the functionals' agreement on their size shows little, and it's their changes between members that test them. The runs have a frozen core, and on our test molecules r²SCAN's 2p shifts of Al, Si, P and S were on average 6 to 7% larger than all-electron PySCF's, by up to 0.6 eV, and some metals' were off by as large a share or more. A small shift whose initial- and final-state parts nearly cancel can be off by a larger one. A member with unlike atoms of an element gives the sort that its note names. Unless the quantity names an element, that atom can be of another element from one member to the next, as the one that binds comes first. Outside metals each face has its own zero, its vacuum level, so a change of binding energy between faces includes that of their potentials, and spectra wouldn't show it as it stands. Members can differ in their site and coverage, and their own records have the known errors."], "members": [{"member": "bare Co(0001)", "note": "2p3/2 of Cl, bonded to 3 Co of the surface; counted from free AlMeCl2's Cl bonded to Al; its sort is unchecked against measurements", "r²SCAN": -2.18, "RPBE": -2.28, "PBEsol": -2.03}, {"member": "bare Ru(0001)", "note": "2p3/2 of Cl, bonded to 3 Ru of the surface; counted from free AlMeCl2's Cl bonded to Al; its sort is unchecked against measurements", "r²SCAN": -2.02, "RPBE": -2.05, "PBEsol": -1.78}, {"member": "bare Mo(110)", "note": "2p3/2 of Cl, bonded to 3 Mo of the surface; counted from free AlMeCl2's Cl bonded to Al; its sort is unchecked against measurements", "r²SCAN": -1.8, "RPBE": -1.87, "PBEsol": -1.63}], "agreement": {"margin": 0.1, "all methods": {"on_each_member's_sign": {"agree": 3, "disagree": 0}, "on_each_pair's_order": {"agree": 3, "disagree": 0}}, "RPBE against r²SCAN": {"on_each_member's_sign": {"agree": 3, "disagree": 0}, "on_each_pair's_order": {"agree": 3, "disagree": 0}, "mean_difference": -0.0667, "mean_absolute_difference_as_percent_of_the_mean_size": 3.3, "mean_absolute_difference_in_changes_between_members_as_percent_of_their_mean_size": 18.4}, "PBEsol against r²SCAN": {"on_each_member's_sign": {"agree": 3, "disagree": 0}, "on_each_pair's_order": {"agree": 3, "disagree": 0}, "mean_difference": 0.187, "mean_absolute_difference_as_percent_of_the_mean_size": 9.3, "mean_absolute_difference_in_changes_between_members_as_percent_of_their_mean_size": 23.7}}}, {"quantity": "C 1s binding energy from the Fermi level, in eV", "methods_and_checks": ["Plane-wave PAW DFT in VASP 6.6.1, as the difference of total energies with and without a core hole, corrected on a surface for the hole's periodic images. Each functional takes the same structure, which r²SCAN+rVV10 in our DFT code relaxed, mostly from a learned potential's proposal. Each element's binding energies are tied to one measured line, so the functionals' agreement on their size shows little, and it's their changes between members that test them. The runs have a frozen core, and on our test molecules r²SCAN's 2p shifts of Al, Si, P and S were on average 6 to 7% larger than all-electron PySCF's, by up to 0.6 eV, and some metals' were off by as large a share or more. A small shift whose initial- and final-state parts nearly cancel can be off by a larger one. A member with unlike atoms of an element gives the sort that its note names. Unless the quantity names an element, that atom can be of another element from one member to the next, as the one that binds comes first. Outside metals each face has its own zero, its vacuum level, so a change of binding energy between faces includes that of their potentials, and spectra wouldn't show it as it stands. Members can differ in their site and coverage, and their own records have the known errors."], "members": [{"member": "bare Co(0001)", "note": "1s of C in CH3Al, bonded to 3 H and Al; its own record has a doubt; its sort is unchecked against measurements. With a hole in every cell the work function is under 2 eV, so the species probably draws too many electrons.", "r²SCAN": 283.49, "RPBE": 283.59, "PBEsol": 283.59}, {"member": "bare Ru(0001)", "note": "1s of C in CH3AlCl, bonded to 3 H and Al; its sort is unchecked against measurements", "r²SCAN": 282.95, "RPBE": 283.08, "PBEsol": 283.04}, {"member": "bare Mo(110)", "note": "1s of C in CH3Al, bonded to 3 H and Al; its own record has a doubt; its sort is unchecked against measurements", "r²SCAN": 283.36, "RPBE": 283.46, "PBEsol": 283.46}], "agreement": {"margin": 0.1, "all methods": {"on_each_member's_sign": {"agree": 3, "disagree": 0}, "on_each_pair's_order": {"agree": 3, "disagree": 0}}, "RPBE against r²SCAN": {"on_each_member's_sign": {"agree": 3, "disagree": 0}, "on_each_pair's_order": {"agree": 3, "disagree": 0}, "mean_difference": 0.11, "mean_absolute_difference_as_percent_of_the_mean_size": 0.0, "mean_absolute_difference_in_changes_between_members_as_percent_of_their_mean_size": 5.6}, "PBEsol against r²SCAN": {"on_each_member's_sign": {"agree": 3, "disagree": 0}, "on_each_pair's_order": {"agree": 3, "disagree": 0}, "mean_difference": 0.0967, "mean_absolute_difference_as_percent_of_the_mean_size": 0.0, "mean_absolute_difference_in_changes_between_members_as_percent_of_their_mean_size": 1.9}}}, {"quantity": "shift from free AlMeCl2's C bonded to 3 H and Al, in eV", "methods_and_checks": ["Plane-wave PAW DFT in VASP 6.6.1, as the difference of total energies with and without a core hole, corrected on a surface for the hole's periodic images. Each functional takes the same structure, which r²SCAN+rVV10 in our DFT code relaxed, mostly from a learned potential's proposal. Each element's binding energies are tied to one measured line, so the functionals' agreement on their size shows little, and it's their changes between members that test them. The runs have a frozen core, and on our test molecules r²SCAN's 2p shifts of Al, Si, P and S were on average 6 to 7% larger than all-electron PySCF's, by up to 0.6 eV, and some metals' were off by as large a share or more. A small shift whose initial- and final-state parts nearly cancel can be off by a larger one. A member with unlike atoms of an element gives the sort that its note names. Unless the quantity names an element, that atom can be of another element from one member to the next, as the one that binds comes first. Outside metals each face has its own zero, its vacuum level, so a change of binding energy between faces includes that of their potentials, and spectra wouldn't show it as it stands. Members can differ in their site and coverage, and their own records have the known errors."], "members": [{"member": "bare Co(0001)", "note": "1s of C in CH3Al, bonded to 3 H and Al; counted from free AlMeCl2's C bonded to 3 H and Al; its own record has a doubt; its sort is unchecked against measurements. With a hole in every cell the work function is under 2 eV, so the species probably draws too many electrons.", "r²SCAN": -1.87, "RPBE": -1.97, "PBEsol": -1.77}, {"member": "bare Ru(0001)", "note": "1s of C in CH3AlCl, bonded to 3 H and Al; counted from free AlMeCl2's C bonded to 3 H and Al; its sort is unchecked against measurements", "r²SCAN": -2.37, "RPBE": -2.4, "PBEsol": -2.25}, {"member": "bare Mo(110)", "note": "1s of C in CH3Al, bonded to 3 H and Al; counted from free AlMeCl2's C bonded to 3 H and Al; its own record has a doubt; its sort is unchecked against measurements", "r²SCAN": -2.38, "RPBE": -2.44, "PBEsol": -2.26}], "agreement": {"margin": 0.1, "all methods": {"on_each_member's_sign": {"agree": 3, "disagree": 0}, "on_each_pair's_order": {"agree": 2, "disagree": 0, "too_close_to_tell": 1}}, "RPBE against r²SCAN": {"on_each_member's_sign": {"agree": 3, "disagree": 0}, "on_each_pair's_order": {"agree": 2, "disagree": 0, "too_close_to_tell": 1}, "mean_difference": -0.0633, "mean_absolute_difference_as_percent_of_the_mean_size": 2.9, "mean_absolute_difference_in_changes_between_members_as_percent_of_their_mean_size": 13.7}, "PBEsol against r²SCAN": {"on_each_member's_sign": {"agree": 3, "disagree": 0}, "on_each_pair's_order": {"agree": 2, "disagree": 0, "too_close_to_tell": 1}, "mean_difference": 0.113, "mean_absolute_difference_as_percent_of_the_mean_size": 5.1, "mean_absolute_difference_in_changes_between_members_as_percent_of_their_mean_size": 3.9}}}, {"quantity": "shift from the substrate's own line, of a surface atom that the species has changed, in eV", "methods_and_checks": ["Plane-wave PAW DFT in VASP 6.6.1, as the difference of total energies with and without a core hole, corrected on a surface for the hole's periodic images. Each functional takes the same structure, which r²SCAN+rVV10 in our DFT code relaxed, mostly from a learned potential's proposal. Each element's binding energies are tied to one measured line, so the functionals' agreement on their size shows little, and it's their changes between members that test them. The runs have a frozen core, and on our test molecules r²SCAN's 2p shifts of Al, Si, P and S were on average 6 to 7% larger than all-electron PySCF's, by up to 0.6 eV, and some metals' were off by as large a share or more. A small shift whose initial- and final-state parts nearly cancel can be off by a larger one. A member with unlike atoms of an element gives the sort that its note names. Unless the quantity names an element, that atom can be of another element from one member to the next, as the one that binds comes first. Outside metals each face has its own zero, its vacuum level, so a change of binding energy between faces includes that of their potentials, and spectra wouldn't show it as it stands. Members can differ in their site and coverage, and their own records have the known errors."], "members": [{"member": "bare Co(0001)", "note": "2p3/2 of surface Co bonded to 9 Co, and to Cl of the species; its own record has a doubt; its sort is unchecked against measurements", "r²SCAN": -0.12, "RPBE": -0.21, "PBEsol": -0.22}, {"member": "bare Ru(0001)", "note": "3d5/2 of surface Ru bonded to 9 Ru, and to Cl and Al of the species; its sort is unchecked against measurements", "r²SCAN": -0.2, "RPBE": -0.19, "PBEsol": -0.17}, {"member": "bare Mo(110)", "note": "3d5/2 of surface Mo bonded to 10 Mo, and to Cl of the species; its sort is unchecked against measurements", "r²SCAN": -0.15, "RPBE": -0.17, "PBEsol": -0.17}], "agreement": {"margin": 0.1, "all methods": {"on_each_member's_sign": {"agree": 3, "disagree": 0}, "on_each_pair's_order": {"agree": 0, "disagree": 0, "too_close_to_tell": 3}}, "RPBE against r²SCAN": {"on_each_member's_sign": {"agree": 3, "disagree": 0}, "on_each_pair's_order": {"agree": 0, "disagree": 0, "too_close_to_tell": 3}, "mean_difference": -0.0333, "mean_absolute_difference_as_percent_of_the_mean_size": 25.5, "mean_absolute_difference_in_changes_between_members_as_percent_of_their_mean_size": null}, "PBEsol against r²SCAN": {"on_each_member's_sign": {"agree": 3, "disagree": 0}, "on_each_pair's_order": {"agree": 0, "disagree": 0, "too_close_to_tell": 3}, "mean_difference": -0.03, "mean_absolute_difference_as_percent_of_the_mean_size": 31.9, "mean_absolute_difference_in_changes_between_members_as_percent_of_their_mean_size": null}}}]}